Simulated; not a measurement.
{"formula": "MnNiGe", "space_group": "P6_3/mmc", "property": "surface energy and work function", "of": {"face": "(1 0 -1 0)", "termination": "half a plane of Mn, with NiGe at 1.17 Å beneath it as cut"}, "method": {"name": "r²SCAN on a slab", "program": "dft", "known_error": "In our r²SCAN tests on four faces of Fe and Ni, work functions were 0.25 to 1.0 eV too low, and Fe's mean surface energy matched measurement; other magnets' are untested."}, "notes": ["The slab was started in the crystal's magnetic order, and no other was tried at the face.", "The surface stress is rough: in our test on one face of a metal, it went from 0.8 to 1.9 N/m with the mesh and the thickness.", "The moments are sizes, for each element's outermost atoms, however deep those lie. Each is within a sphere whose radius is about 0.4 of its atom's shortest bond, so a change in that bond at the face changes the value by that alone.", "The cut leaves half of one plane on each side, and a face that ends in a whole plane can have very different values.", "The cut breaks 27.1 Mn–Ge (2.71 to 2.73 Å), 27.1 Mn–Ni (2.70 to 2.75 Å) and 9.0 Ni–Ge (2.34 Å) bonds per nm², for the two new faces together.", "The slab is bare and stoichiometric. A learned potential (PET-OMat) chose its cut and starting positions, from which r²SCAN relaxed it. A reconstruction may have been missed, and no other thickness was tried.", "The remaining notes are on the crystal's structure and ground state.", "A non-collinear magnetic order, of which none was calculated, may be lower.", "r²SCAN can give a metal moments that are too large, or that the real one lacks, and can choose the wrong order.", "r²SCAN's large moments on Mn made several metals' volumes over 5% too large in our tests."], "caution": "The crystal's structure or ground state is in some doubt; see the notes after the results.", "structure": {"cell": {"a": 4.066, "c": 5.476}, "sites": [["Mn", "2a", 0, 0, 0], ["Ni", "2c", "1/3", "2/3", 0.25], ["Ge", "2d", "1/3", "2/3", 0.75]], "relaxed_in": "r²SCAN", "starting_structure": "a calculated one from the Materials Project", "slab": {"atoms": 48, "thickness_A": 14.2, "surface_cell": {"a": 5.48, "b": 8.08, "gamma": 90.0}}}, "values": {"surface_energy_J_per_m2": 1.77, "work_function_eV": 4.27, "tensile_surface_stress_averaged_over_directions_N_per_m": 1.4, "outer_atoms_move_out_from_slab_middle_A": {"Mn": -0.23}, "moment_within_spheres_of_topmost_atoms_μB": {"Mn": 3.96}, "their_moment_within_spheres_in_the_crystal_μB": {"Mn": 3.76}}, "ground_state": {"method": "r²SCAN", "program": "dft", "energy_above_hull_meV_per_atom": 39, "magnetic_order": "antiferromagnetic"}, "notes_on_the_results": {"notes": ["Another cut of this face gives 1.76 J/m².", "The remaining notes are on the crystal's structure and ground state.", "The crystal lies 39 meV per atom above another structure of this formula, one from our own calculations in space group P-62m.", "In its magnetic order, a distortion strains the crystal by up to 0.6% and shifts atoms by up to 0.02 Å, which is averaged out in the structure that is given."]}, "run_times": {"this_property": ["The learned potential PET-OMat, first guess at the structure, which DFT may not use (12 atoms): 11 s on 4 vCPUs (AMD EPYC).", "The learned potential PET-OMat, screening and relaxations of candidate slabs, 3 runs (at most 96 atoms): from 51 s (1 face) to 3.3 min (13 faces) on 16 vCPUs (AMD EPYC), summing to 5.2 min.", "r²SCAN relaxation in a fixed cell, 5 runs (spin-polarised, cell with vacuum): from 35 s (24 atoms, 63 k-points, 4 steps) to 3.1 min (36 atoms, 45 k-points, 7 steps) on 16 vCPUs (AMD EPYC), summing to 8.4 min.", "r²SCAN single point, 9 runs (spin-polarised): from 31 s (12 atoms, 1,344 k-points) to 2.3 min (36 atoms, 98 k-points, cell with vacuum) on 16 vCPUs (AMD EPYC), summing to 11 min.", "Together these used 6.6 vCPU-hours.", "These runs were for 5 cuts of its faces together."]}}